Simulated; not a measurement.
{"formula": "V2O5", "space_group": "Pnma", "property": "shifts of the vibrations at Γ with pressure", "method": {"name": "harmonic modes at Γ, from force constants by displacements in r²SCAN+rVV10, in cells with 2% less and more volume, with the shape and atoms relaxed", "program": "The DFT code, with our own scripts for the modes and their slopes", "known_error": "In our tests on 14 insulators without moments, half of 62 measured slopes, all under 10 cm⁻¹ per GPa, were met within 0.4, and nine in ten within 1.1."}, "notes": ["A Grüneisen parameter is −d ln ν/d ln V, and a slope is that times the frequency over the bulk modulus, both at zero pressure and 0 K.", "In our tests, two codes' Grüneisen parameters differed by up to 0.15 for lines above 170 cm⁻¹, and mostly by up to 0.4 for those from 90 to 150, and none under 90 was compared. For a line near 90 cm⁻¹ that pressure softens fast, they were −5.9 and −4.4.", "Polar modes are taken at their transverse frequencies.", "The remaining notes are on the crystal's structure and ground state.", "In our tests on thirteen oxides of pentavalent V, the gap in r²SCAN was from 13% narrower than the measured one to 30% wider, and more often wider."], "caution": "The crystal's structure or ground state is in some doubt; see the notes after the results.", "values": {"highest_mode_slope_cm-1_per_GPa": 1.5, "highest_mode_gruneisen_parameter": 0.06, "least_gruneisen_parameter_of_modes_from_50_cm-1": -1.2, "modes": [{"frequency_cm-1": 58, "symmetry": "B3u", "allowed_in": "infrared", "gruneisen_parameter": -1.2, "slope_cm-1_per_GPa": -1.6, "kinetic_energy_and_motion": "O 52%, V 48%"}, {"frequency_cm-1": 61, "symmetry": "B1u", "allowed_in": "infrared", "gruneisen_parameter": 5.8, "slope_cm-1_per_GPa": 8.3, "kinetic_energy_and_motion": "V 53%, O 47%"}, {"frequency_cm-1": 66, "symmetry": "Au", "allowed_in": "neither Raman nor infrared", "gruneisen_parameter": 1.1, "slope_cm-1_per_GPa": 1.7, "kinetic_energy_and_motion": "V 64%, O 36%"}, {"frequency_cm-1": 74, "symmetry": "Au", "allowed_in": "neither Raman nor infrared", "gruneisen_parameter": 2.6, "slope_cm-1_per_GPa": 4.5, "kinetic_energy_and_motion": "V 63%, O 37%"}, {"frequency_cm-1": 86, "symmetry": "B3u", "allowed_in": "infrared", "gruneisen_parameter": 7.3, "slope_cm-1_per_GPa": 14.9, "kinetic_energy_and_motion": "V 60%, O 40%"}, {"frequency_cm-1": 93, "symmetry": "Ag", "allowed_in": "Raman", "gruneisen_parameter": 1.5, "slope_cm-1_per_GPa": 3.3, "kinetic_energy_and_motion": "V 55%, O 45%"}, {"frequency_cm-1": 98, "symmetry": "B2u", "allowed_in": "infrared", "gruneisen_parameter": 1.6, "slope_cm-1_per_GPa": 3.7, "kinetic_energy_and_motion": "V 71%, O 29%"}, {"frequency_cm-1": 98, "symmetry": "B1u", "allowed_in": "infrared", "gruneisen_parameter": 0.5, "slope_cm-1_per_GPa": 1.0, "kinetic_energy_and_motion": "O 72%, V 28%"}, {"frequency_cm-1": 98, "symmetry": "B3u", "allowed_in": "infrared", "gruneisen_parameter": 1.6, "slope_cm-1_per_GPa": 3.8, "kinetic_energy_and_motion": "O 70%, V 30%"}, {"frequency_cm-1": 107, "symmetry": "B1u", "allowed_in": "infrared", "gruneisen_parameter": 4.2, "slope_cm-1_per_GPa": 10.4, "kinetic_energy_and_motion": "V 57%, O 43%"}, {"frequency_cm-1": 110, "symmetry": "B2g", "allowed_in": "Raman", "gruneisen_parameter": 2.5, "slope_cm-1_per_GPa": 6.5, "kinetic_energy_and_motion": "V 52%, O 48%"}, {"frequency_cm-1": 131, "symmetry": "Ag", "allowed_in": "Raman", "gruneisen_parameter": -0.2, "slope_cm-1_per_GPa": -0.6, "kinetic_energy_and_motion": "O 56%, V 44%"}, {"frequency_cm-1": 144, "symmetry": "B1g", "allowed_in": "Raman", "gruneisen_parameter": 0.7, "slope_cm-1_per_GPa": 2.3, "kinetic_energy_and_motion": "V 65%, O 35%"}, {"frequency_cm-1": 146, "symmetry": "B3g", "allowed_in": "Raman", "gruneisen_parameter": 0.7, "slope_cm-1_per_GPa": 2.4, "kinetic_energy_and_motion": "V 67%, O 33%"}, {"frequency_cm-1": 158, "symmetry": "B1g", "allowed_in": "Raman", "gruneisen_parameter": 0.5, "slope_cm-1_per_GPa": 1.7, "kinetic_energy_and_motion": "V 68%, O 32%"}, {"frequency_cm-1": 159, "symmetry": "B3g", "allowed_in": "Raman", "gruneisen_parameter": 0.7, "slope_cm-1_per_GPa": 2.5, "kinetic_energy_and_motion": "V 67%, O 33%"}, {"frequency_cm-1": 160, "symmetry": "B2g", "allowed_in": "Raman", "gruneisen_parameter": 1.4, "slope_cm-1_per_GPa": 5.1, "kinetic_energy_and_motion": "O 58%, V 42%"}, {"frequency_cm-1": 171, "symmetry": "Ag", "allowed_in": "Raman", "gruneisen_parameter": 0.03, "slope_cm-1_per_GPa": 0.1, "kinetic_energy_and_motion": "O 73%, V 27%"}, {"frequency_cm-1": 171, "symmetry": "B2g", "allowed_in": "Raman", "gruneisen_parameter": 0.34, "slope_cm-1_per_GPa": 1.4, "kinetic_energy_and_motion": "O 72%, V 28%"}, {"frequency_cm-1": 194, "symmetry": "Ag", "allowed_in": "Raman", "gruneisen_parameter": 0.67, "slope_cm-1_per_GPa": 3.1, "kinetic_energy_and_motion": "O 74%, V 26%"}, {"frequency_cm-1": 216, "symmetry": "B2g", "allowed_in": "Raman", "gruneisen_parameter": 1.5, "slope_cm-1_per_GPa": 7.6, "kinetic_energy_and_motion": "O 69%, V 31%"}, {"frequency_cm-1": 220, "symmetry": "Au", "allowed_in": "neither Raman nor infrared", "gruneisen_parameter": -0.42, "slope_cm-1_per_GPa": -2.1, "kinetic_energy_and_motion": "O 95%"}, {"frequency_cm-1": 229, "symmetry": "B2u", "allowed_in": "infrared", "gruneisen_parameter": 0.01, "slope_cm-1_per_GPa": 0.1, "kinetic_energy_and_motion": "O 97%"}, {"frequency_cm-1": 237, "symmetry": "B1g", "allowed_in": "Raman", "gruneisen_parameter": -0.52, "slope_cm-1_per_GPa": -2.9, "kinetic_energy_and_motion": "O 95%"}, {"frequency_cm-1": 242, "symmetry": "B3g", "allowed_in": "Raman", "gruneisen_parameter": -0.39, "slope_cm-1_per_GPa": -2.2, "kinetic_energy_and_motion": "O 99%"}, {"frequency_cm-1": 252, "symmetry": "B1u", "allowed_in": "infrared", "gruneisen_parameter": 0.62, "slope_cm-1_per_GPa": 3.7, "kinetic_energy_and_motion": "O 88%"}, {"frequency_cm-1": 267, "symmetry": "Au", "allowed_in": "neither Raman nor infrared", "gruneisen_parameter": 0.3, "slope_cm-1_per_GPa": 1.9, "kinetic_energy_and_motion": "O 84%, V 16%"}, {"frequency_cm-1": 269, "symmetry": "B3u", "allowed_in": "infrared", "gruneisen_parameter": 0.8, "slope_cm-1_per_GPa": 5.0, "kinetic_energy_and_motion": "O 86%"}, {"frequency_cm-1": 270, "symmetry": "B2u", "allowed_in": "infrared", "gruneisen_parameter": 0.32, "slope_cm-1_per_GPa": 2.0, "kinetic_energy_and_motion": "O 85%, V 15%"}, {"frequency_cm-1": 274, "symmetry": "B3g", "allowed_in": "Raman", "gruneisen_parameter": 0.24, "slope_cm-1_per_GPa": 1.5, "kinetic_energy_and_motion": "O 71%, V 29%"}, {"frequency_cm-1": 275, "symmetry": "B1g", "allowed_in": "Raman", "gruneisen_parameter": 0.22, "slope_cm-1_per_GPa": 1.4, "kinetic_energy_and_motion": "O 72%, V 28%"}, {"frequency_cm-1": 276, "symmetry": "B1u", "allowed_in": "infrared", "gruneisen_parameter": 0.12, "slope_cm-1_per_GPa": 0.8, "kinetic_energy_and_motion": "O 84%, V 16%"}, {"frequency_cm-1": 278, "symmetry": "B3u", "allowed_in": "infrared", "gruneisen_parameter": 0.17, "slope_cm-1_per_GPa": 1.1, "kinetic_energy_and_motion": "O 82%, V 18%"}, {"frequency_cm-1": 284, "symmetry": "B2u", "allowed_in": "infrared", "gruneisen_parameter": 0.06, "slope_cm-1_per_GPa": 0.4, "kinetic_energy_and_motion": "O 78%, V 22%"}, {"frequency_cm-1": 286, "symmetry": "B2g", "allowed_in": "Raman", "gruneisen_parameter": 0.06, "slope_cm-1_per_GPa": 0.4, "kinetic_energy_and_motion": "O 76%, V 24%"}, {"frequency_cm-1": 288, "symmetry": "B3g", "allowed_in": "Raman", "gruneisen_parameter": 0.02, "slope_cm-1_per_GPa": 0.1, "kinetic_energy_and_motion": "O 70%, V 30%"}, {"frequency_cm-1": 291, "symmetry": "Au", "allowed_in": "neither Raman nor infrared", "gruneisen_parameter": 0.23, "slope_cm-1_per_GPa": 1.6, "kinetic_energy_and_motion": "O 79%, V 21%"}, {"frequency_cm-1": 291, "symmetry": "B1g", "allowed_in": "Raman", "gruneisen_parameter": 0.15, "slope_cm-1_per_GPa": 1.0, "kinetic_energy_and_motion": "O 72%, V 28%"}, {"frequency_cm-1": 294, "symmetry": "Ag", "allowed_in": "Raman", "gruneisen_parameter": 0.32, "slope_cm-1_per_GPa": 2.2, "kinetic_energy_and_motion": "O 82%, V 18%"}, {"frequency_cm-1": 310, "symmetry": "Ag", "allowed_in": "Raman", "gruneisen_parameter": 0.43, "slope_cm-1_per_GPa": 3.2, "kinetic_energy_and_motion": "O 88%"}, {"frequency_cm-1": 312, "symmetry": "B2g", "allowed_in": "Raman", "gruneisen_parameter": 0.39, "slope_cm-1_per_GPa": 2.9, "kinetic_energy_and_motion": "O 89%"}, {"frequency_cm-1": 342, "symmetry": "B2g", "allowed_in": "Raman", "gruneisen_parameter": 0.31, "slope_cm-1_per_GPa": 2.5, "kinetic_energy_and_motion": "V 51%, O 49%"}, {"frequency_cm-1": 363, "symmetry": "Ag", "allowed_in": "Raman", "gruneisen_parameter": 0.63, "slope_cm-1_per_GPa": 5.4, "kinetic_energy_and_motion": "V 53%, O 47%"}, {"frequency_cm-1": 363, "symmetry": "B3u", "allowed_in": "infrared", "gruneisen_parameter": -0.24, "slope_cm-1_per_GPa": -2.1, "kinetic_energy_and_motion": "O 75%, V 25%"}, {"frequency_cm-1": 370, "symmetry": "B1u", "allowed_in": "infrared", "gruneisen_parameter": -0.1, "slope_cm-1_per_GPa": -0.9, "kinetic_energy_and_motion": "O 70%, V 30%"}, {"frequency_cm-1": 395, "symmetry": "B1u", "allowed_in": "infrared", "gruneisen_parameter": 0.1, "slope_cm-1_per_GPa": 1.0, "kinetic_energy_and_motion": "O 85%"}, {"frequency_cm-1": 400, "symmetry": "Ag", "allowed_in": "Raman", "gruneisen_parameter": -0.04, "slope_cm-1_per_GPa": -0.3, "kinetic_energy_and_motion": "V 55%, O 45%"}, {"frequency_cm-1": 406, "symmetry": "B3u", "allowed_in": "infrared", "gruneisen_parameter": 0.26, "slope_cm-1_per_GPa": 2.4, "kinetic_energy_and_motion": "O 89%"}, {"frequency_cm-1": 407, "symmetry": "B2g", "allowed_in": "Raman", "gruneisen_parameter": 0.01, "slope_cm-1_per_GPa": 0.1, "kinetic_energy_and_motion": "V 55%, O 45%"}, {"frequency_cm-1": 420, "symmetry": "B3u", "allowed_in": "infrared", "gruneisen_parameter": 0.0, "slope_cm-1_per_GPa": 0.0, "kinetic_energy_and_motion": "O 74%, V 26%"}, {"frequency_cm-1": 428, "symmetry": "B1u", "allowed_in": "infrared", "gruneisen_parameter": 0.15, "slope_cm-1_per_GPa": 1.5, "kinetic_energy_and_motion": "O 77%, V 23%"}, {"frequency_cm-1": 492, "symmetry": "B2u", "allowed_in": "infrared", "gruneisen_parameter": 0.54, "slope_cm-1_per_GPa": 6.2, "kinetic_energy_and_motion": "O 84%, V 16%; stretches V–O"}, {"frequency_cm-1": 493, "symmetry": "Au", "allowed_in": "neither Raman nor infrared", "gruneisen_parameter": 0.55, "slope_cm-1_per_GPa": 6.3, "kinetic_energy_and_motion": "O 85%, V 15%; stretches V–O"}, {"frequency_cm-1": 502, "symmetry": "Ag", "allowed_in": "Raman", "gruneisen_parameter": 0.0, "slope_cm-1_per_GPa": 0.1, "kinetic_energy_and_motion": "O 99%"}, {"frequency_cm-1": 504, "symmetry": "B2g", "allowed_in": "Raman", "gruneisen_parameter": 0.0, "slope_cm-1_per_GPa": 0.0, "kinetic_energy_and_motion": "O 99%"}, {"frequency_cm-1": 514, "symmetry": "Au", "allowed_in": "neither Raman nor infrared", "gruneisen_parameter": 0.44, "slope_cm-1_per_GPa": 5.3, "kinetic_energy_and_motion": "O 84%, V 16%; stretches V–O"}, {"frequency_cm-1": 514, "symmetry": "B2u", "allowed_in": "infrared", "gruneisen_parameter": 0.44, "slope_cm-1_per_GPa": 5.4, "kinetic_energy_and_motion": "O 84%, V 16%; stretches V–O"}, {"frequency_cm-1": 543, "symmetry": "Ag", "allowed_in": "Raman", "gruneisen_parameter": 0.2, "slope_cm-1_per_GPa": 2.5, "kinetic_energy_and_motion": "O 99%"}, {"frequency_cm-1": 544, "symmetry": "B2g", "allowed_in": "Raman", "gruneisen_parameter": 0.2, "slope_cm-1_per_GPa": 2.6, "kinetic_energy_and_motion": "O 99%"}, {"frequency_cm-1": 560, "symmetry": "B3u", "allowed_in": "infrared", "gruneisen_parameter": 0.28, "slope_cm-1_per_GPa": 3.7, "kinetic_energy_and_motion": "O 92%"}, {"frequency_cm-1": 572, "symmetry": "B1u", "allowed_in": "infrared", "gruneisen_parameter": 0.34, "slope_cm-1_per_GPa": 4.6, "kinetic_energy_and_motion": "O 91%"}, {"frequency_cm-1": 628, "symmetry": "Ag", "allowed_in": "Raman", "gruneisen_parameter": 0.5, "slope_cm-1_per_GPa": 7.4, "kinetic_energy_and_motion": "O 63%, V 37%; stretches V–O"}, {"frequency_cm-1": 641, "symmetry": "B2g", "allowed_in": "Raman", "gruneisen_parameter": 0.59, "slope_cm-1_per_GPa": 8.9, "kinetic_energy_and_motion": "O 62%, V 38%; stretches V–O"}, {"frequency_cm-1": 652, "symmetry": "B3u", "allowed_in": "infrared", "gruneisen_parameter": 0.39, "slope_cm-1_per_GPa": 6.0, "kinetic_energy_and_motion": "O 54%, V 46%"}, {"frequency_cm-1": 655, "symmetry": "B1u", "allowed_in": "infrared", "gruneisen_parameter": 0.25, "slope_cm-1_per_GPa": 3.9, "kinetic_energy_and_motion": "O 58%, V 42%"}, {"frequency_cm-1": 700, "symmetry": "B3g", "allowed_in": "Raman", "gruneisen_parameter": 0.26, "slope_cm-1_per_GPa": 4.3, "kinetic_energy_and_motion": "O 97%; stretches V–O"}, {"frequency_cm-1": 700, "symmetry": "B1g", "allowed_in": "Raman", "gruneisen_parameter": 0.26, "slope_cm-1_per_GPa": 4.3, "kinetic_energy_and_motion": "O 97%; stretches V–O"}, {"frequency_cm-1": 729, "symmetry": "B3g", "allowed_in": "Raman", "gruneisen_parameter": 0.23, "slope_cm-1_per_GPa": 3.9, "kinetic_energy_and_motion": "O 97%; stretches V–O"}, {"frequency_cm-1": 729, "symmetry": "B1g", "allowed_in": "Raman", "gruneisen_parameter": 0.23, "slope_cm-1_per_GPa": 3.9, "kinetic_energy_and_motion": "O 97%; stretches V–O"}, {"frequency_cm-1": 759, "symmetry": "B3u", "allowed_in": "infrared", "gruneisen_parameter": 0.14, "slope_cm-1_per_GPa": 2.4, "kinetic_energy_and_motion": "O 92%; stretches V–O"}, {"frequency_cm-1": 759, "symmetry": "B1u", "allowed_in": "infrared", "gruneisen_parameter": 0.28, "slope_cm-1_per_GPa": 5.0, "kinetic_energy_and_motion": "O 91%; stretches V–O"}, {"frequency_cm-1": 780, "symmetry": "Ag", "allowed_in": "Raman", "gruneisen_parameter": -0.01, "slope_cm-1_per_GPa": -0.2, "kinetic_energy_and_motion": "O 80%, V 20%; stretches V–O"}, {"frequency_cm-1": 862, "symmetry": "B2g", "allowed_in": "Raman", "gruneisen_parameter": 0.05, "slope_cm-1_per_GPa": 1.0, "kinetic_energy_and_motion": "O 83%, V 17%; stretches V–O"}, {"frequency_cm-1": 1037, "symmetry": "B3u", "allowed_in": "infrared", "gruneisen_parameter": -0.13, "slope_cm-1_per_GPa": -3.1, "kinetic_energy_and_motion": "O 77%, V 23%; stretches V–O"}, {"frequency_cm-1": 1059, "symmetry": "Ag", "allowed_in": "Raman", "gruneisen_parameter": -0.19, "slope_cm-1_per_GPa": -4.7, "kinetic_energy_and_motion": "O 76%, V 24%; stretches V–O"}, {"frequency_cm-1": 1060, "symmetry": "B1u", "allowed_in": "infrared", "gruneisen_parameter": -0.06, "slope_cm-1_per_GPa": -1.5, "kinetic_energy_and_motion": "O 75%, V 25%; stretches V–O"}, {"frequency_cm-1": 1071, "symmetry": "B2g", "allowed_in": "Raman", "gruneisen_parameter": -0.11, "slope_cm-1_per_GPa": -2.7, "kinetic_energy_and_motion": "O 75%, V 25%; stretches V–O"}, {"frequency_cm-1": 1076, "symmetry": "B1u", "allowed_in": "infrared", "gruneisen_parameter": -0.01, "slope_cm-1_per_GPa": -0.3, "kinetic_energy_and_motion": "O 74%, V 26%; stretches V–O"}, {"frequency_cm-1": 1086, "symmetry": "Ag", "allowed_in": "Raman", "gruneisen_parameter": 0.07, "slope_cm-1_per_GPa": 1.8, "kinetic_energy_and_motion": "O 76%, V 24%; stretches V–O"}, {"frequency_cm-1": 1096, "symmetry": "B3u", "allowed_in": "infrared", "gruneisen_parameter": -0.02, "slope_cm-1_per_GPa": -0.5, "kinetic_energy_and_motion": "O 73%, V 27%; stretches V–O"}, {"frequency_cm-1": 1104, "symmetry": "B2g", "allowed_in": "Raman", "gruneisen_parameter": 0.06, "slope_cm-1_per_GPa": 1.5, "kinetic_energy_and_motion": "O 75%, V 25%; stretches V–O"}], "bulk_modulus_GPa": 43, "percent_change_of_axes_for_1_percent_of_volume": {"a": 0.26, "b": 0.05, "c": 0.69}}, "measured": ["Measured on V2O5 (Pmmn): bulk modulus 50 GPa."], "structure": {"cell": {"a": 9.897, "b": 3.555, "c": 9.849}, "sites": [["V", "4c", 0.0703, 0.25, 0.1064], ["V", "4c", 0.374, 0.25, 0.0168], ["O", "4c", 0.0711, 0.25, 0.5372], ["O", "4c", 0.2441, 0.25, 0.1437], ["O", "4c", 0.2882, 0.25, 0.8826], ["O", "4c", 0.4359, 0.25, 0.544], ["O", "4c", 0.4955, 0.25, 0.2523]], "relaxed_in": "r²SCAN+rVV10", "starting_structure": "a calculated one from the Materials Project"}, "ground_state": {"method": "r²SCAN+rVV10", "program": "dft", "energy_above_hull_meV_per_atom": 26, "magnetic_order": "none"}, "notes_on_the_results": {"notes": ["A separate calculation of its harmonic spectrum, by frozen waves, found no imaginary mode at its own wavevectors.", "The remaining notes are on the crystal's structure and ground state.", "The crystal lies 26 meV per atom above another structure of this formula, one from our own calculations in space group P4/n.", "Another structure of this formula, a measured one (COD 2020756) in space group Pmmn, lies 13 meV per atom below the crystal."]}, "run_times": {"this_property": ["r²SCAN+rVV10 relaxation in a fixed cell, 8 runs (28 atoms, 108 k-points): from 14 s (1 step) to 24 s (6 steps) on 16 vCPUs (AMD EPYC), summing to 2.5 min.", "r²SCAN+rVV10 finite-difference Γ-point phonons with their ground state, 3 runs (28 atoms, 40 k-points): 3.1 to 3.6 min each on 16 vCPUs (AMD EPYC), summing to 10 min.", "Together these used 3.4 vCPU-hours."]}}